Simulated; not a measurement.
{"formula": "C2H9AsN4O4S", "space_group": "P-1", "property": "spin–orbit splittings at the band edges", "method": {"name": "r²SCAN with spin–orbit coupling", "program": "dft", "known_error": "In our tests on 11 semiconductors with no atom heavier than tellurium, r²SCAN's split-off energies were typically 5% under the measured ones (in Carrier and Wei, arXiv:cond-mat/0403409), while its gaps are usually too narrow, and its spin splittings have had only one test against measurement (Sakano et al., arXiv:1205.3005)."}, "notes": ["The bands, and so the gap, were made self-consistent with spin–orbit coupling, with no atom moved.", "The crystal has an inversion, which with time reversal keeps every level twofold, so no band's spins are split.", "Coordinates of k are in the reciprocal axes of the conventional cell.", "The remaining notes are on the crystal's structure and ground state.", "In a crystal of molecules, the gap in r²SCAN+rVV10 was typically 35 to 45% narrower than by G₀W₀ in our tests."], "values": {"r²SCAN_gap_without_the_coupling_eV": 3.72, "r²SCAN_gap_with_the_coupling_eV": 3.71, "valence_top_at": "zone-boundary point k = (0.5, 0, 0.5)", "conduction_bottom_at": "near k = (0.37, 0.37, 0.37)", "valence_spin_splitting_meV": 0, "valence_spin_splitting_coefficient_α_eV_Å": 0, "conduction_spin_splitting_meV": 0, "conduction_spin_splitting_coefficient_α_eV_Å": 0}, "structure": {"cell": {"a": 4.761, "b": 8.318, "c": 10.838, "alpha": 91.81, "beta": 88.25, "gamma": 91.73}, "sites": [["C", "2i", 0.097, 0.138, 0.2648], ["C", "2i", 0.1637, 0.6482, 0.6191], ["H", "2i", 0.0175, 0.9001, 0.2857], ["H", "2i", 0.1524, 0.3764, 0.2476], ["H", "2i", 0.0987, 0.4238, 0.6932], ["H", "2i", 0.1432, 0.9647, 0.6033], ["H", "2i", 0.33, 0.5842, 0.9027], ["H", "2i", 0.3333, 0.4345, 0.5681], ["H", "2i", 0.3283, 0.2144, 0.1164], ["H", "2i", 0.2914, 0.2316, 0.8684], ["H", "2i", 0.3555, 0.0107, 0.1457], ["As", "2i", 0.2641, 0.6539, 0.1021], ["O", "2i", 0.0102, 0.2787, 0.8156], ["O", "2i", 0.1712, 0.6396, 0.9497], ["O", "2i", 0.3922, 0.4862, 0.1544], ["O", "2i", 0.4781, 0.1936, 0.8983], ["N", "2i", 0.0084, 0.9868, 0.6765], ["N", "2i", 0.0349, 0.2925, 0.2975], ["N", "2i", 0.1882, 0.4907, 0.6238], ["N", "2i", 0.2768, 0.12, 0.1696], ["S", "2i", 0.3534, 0.7599, 0.5171]], "relaxed_in": "r²SCAN+rVV10", "starting_structure": "a measured one from the Crystallography Open Database"}, "ground_state": {"method": "r²SCAN+rVV10", "program": "dft", "energy_above_hull_meV_per_atom": 94, "magnetic_order": "none"}, "notes_on_the_results": {"notes": ["Without the coupling, neither edge is a threefold level that lies clear of the other bands, so no split-off energy is given.", "The remaining notes are on the crystal's structure and ground state.", "Its volume ends 5% smaller than in the measured structure from which it began. The calculation leaves out thermal and zero-point expansion."]}, "run_times": {"this_property": ["r²SCAN single point, 2 runs (42 atoms): 12 s (24 k-points) and 23 s (96 k-points) on 16 vCPUs (Intel Xeon).", "r²SCAN single point with band energies, 3 runs (42 atoms, 24 k-points): from 9 s (bands at 15 k-points) to 29 s (bands at 107 k-points) on 16 vCPUs (Intel Xeon), summing to 57 s.", "r²SCAN+SOC single point with band energies (42 atoms, 24 k-points, with a search for the band edges over many further k-points): 49 s on 16 vCPUs (Intel Xeon).", "Together these used 38 vCPU-minutes."]}}